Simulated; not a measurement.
{"formula": "Pd15Zn4Sb", "space_group": "P4/mmm", "property": "relaxed structure and formation energy", "method": {"name": "r²SCAN", "program": "dft", "known_error": "On alloys and other crystals with few anions or none in our tests, it missed measured formation enthalpies by 0.05 eV per atom and volumes by 1.5% on average. Its competing phases and elements may have used any of our builds. Put on one zero, their energies agreed within 0.13 meV per atom in nine of ten, but about one magnetic run in fifty ended in another state."}, "notes": ["A learned potential took the relaxation's first steps, and DFT finished it. No distortion of lower symmetry was looked for, except any that an order of spins or orbitals brings, so the crystal may be unstable against one.", "The values with spin–orbit coupling rest on a further run, with no atom moved. All the others leave it out.", "The hull is built from a list of measured and predicted phases of these elements, in the same method. Most of those were relaxed by a learned potential and then loosely by DFT, which in a few left the potential's cell as it was.", "In our tests the cohesive energies of 22 transition metals missed by 0.4 eV per atom on average, and a compound carries its elements' errors in proportion.", "The states at the Fermi level are averaged over about 0.1 eV.", "A label such as Pd1 counts that element's sites, in the structure's order.", "The formation energy is relative to fcc Pd (ferromagnetic in r²SCAN, unlike the real metal; the moments lower that metal by about 10 meV per Pd atom), hcp Zn and rhombohedral Sb.", "Our list of phases has no other structure of this formula, so none was compared."], "structure": {"cell": {"a": 3.932, "c": 19.234}, "sites": [["Pd", "1a", 0, 0, 0], ["Pd", "2e", 0, 0.5, 0.5], ["Pd", "2g", 0, 0, 0.2052], ["Pd", "2g", 0, 0, 0.4023], ["Pd", "4i", 0, 0.5, 0.106], ["Pd", "4i", 0, 0.5, 0.3043], ["Zn", "2h", 0.5, 0.5, 0.2064], ["Zn", "2h", 0.5, 0.5, 0.4016], ["Sb", "1c", 0.5, 0.5, 0]], "relaxed_in": "r²SCAN", "before_relaxation": {"source": "a calculated one from the Alexandria database", "space_group": "P4/mmm", "cell": {"a": 3.96, "c": 19.55}, "sites": [["Pd", "1a", 0, 0, 0], ["Pd", "2e", 0, 0.5, 0.5], ["Pd", "2g", 0, 0, 0.2046], ["Pd", "2g", 0, 0, 0.402], ["Pd", "4i", 0, 0.5, 0.1053], ["Pd", "4i", 0, 0.5, 0.3039], ["Zn", "2h", 0.5, 0.5, 0.2061], ["Zn", "2h", 0.5, 0.5, 0.4015], ["Sb", "1c", 0.5, 0.5, 0]]}}, "values": {"formation_energy_eV_per_atom": -0.333, "energy_above_hull_meV_per_atom": 51, "cohesive_energy_eV_per_atom": 3.83, "band_gap_eV": 0.0, "states_at_fermi_level_per_eV_per_atom": 0.88, "unenhanced_sommerfeld_coefficient_mJ_per_K2_per_mol_of_atoms": 2.06, "density_g_per_cm3": 11.06, "volume_Å3_per_atom": 14.87, "magnetic_order": "none", "formation_energy_with_spin_orbit_eV_per_atom": -0.33, "band_gap_with_spin_orbit_eV": 0.0, "states_at_fermi_level_with_spin_orbit_per_eV_per_atom": 0.86, "dimensions_of_bonding": 3, "is_polar": false, "nearest_neighbours_Å": {"Pd–Zn": 2.71, "Pd–Pd": 2.72, "Pd–Sb": 2.78}, "neighbours": {"Pd1": "4 Sb at 2.78 Å and 8 Pd at 2.83 Å [cuboctahedron]", "Pd2 and Pd3": "8 Pd at 2.72 to 2.78 Å and 4 Zn at 2.73 to 2.78 Å [cuboctahedron]", "Pd4": "8 Pd at 2.72 Å and 4 Zn at 2.78 Å [cuboctahedron]", "Pd5": "8 Pd (2 at 2.74, 4 at 2.78 and 2 at 2.83 Å), 2 Zn at 2.75 Å and 2 Sb at 2.83 Å [cuboctahedron]", "Pd6": "4 Zn (2 at 2.71 and 2 at 2.72 Å) and 8 Pd (2 at 2.72, 2 at 2.74 and 4 at 2.78 Å) [cuboctahedron]", "Zn1 and Zn2": "12 Pd at 2.71 to 2.78 Å [cuboctahedron]", "Sb": "12 Pd (4 at 2.78 and 8 at 2.83 Å) [cuboctahedron]"}, "shortest_distances_of_other_pairs_Å": {"Zn–Zn": 3.75, "Sb–Sb": 3.93, "Zn–Sb": 3.97}, "lowest_mixture_of_other_formulas": [{"formula": "Pd2Zn", "space_group": "Pnma", "share_of_atoms": 0.588, "formation_energy_eV_per_atom": -0.48, "structure_is_from": "the Materials Project"}, {"formula": "Pd13Sb2", "space_group": "P-1", "share_of_atoms": 0.375, "formation_energy_eV_per_atom": -0.256, "structure_is_by_analogy": true}, {"formula": "Pd8Zn", "space_group": "I4/mmm", "share_of_atoms": 0.037, "formation_energy_eV_per_atom": -0.166, "structure_is_from": "OQMD"}], "energy_above_that_mixture_meV_per_atom": 51}, "notes_on_the_results": {"notes": ["No lower state came from starting with parallel or opposed spins."]}, "run_times": {"relaxation_and_ground_state": ["The learned potential PET-MAD, first guess at the structure, which DFT may not use (20 atoms): 9 s on 4 vCPUs (Intel Xeon).", "r²SCAN single point, 2 runs (20 atoms): 20 s (128 k-points, light settings) and 37 s (32 k-points, spin-polarised) on 4 vCPUs (Intel Xeon).", "r²SCAN single point, 21 runs (20 atoms): from 10 s to 48 s (both of those: 128 k-points, spin-polarised, light settings) on 16 vCPUs, summing to 8.0 min.", "r²SCAN relaxation (20 atoms, 128 k-points, 5 steps): 20 s on 16 vCPUs (Intel Xeon).", "r²SCAN single point with band energies (20 atoms, 144 k-points, bands at 111 k-points): 30 s on 16 vCPUs (Intel Xeon).", "r²SCAN single point with density of states (20 atoms, 98 k-points, 784-point k-mesh for the density of states): 21 s on 16 vCPUs (Intel Xeon).", "r²SCAN+SOC single point with density of states (20 atoms, 98 k-points, 784-point k-mesh for the density of states): 2.9 min on 16 vCPUs (Intel Xeon).", "Together these used 3.3 vCPU-hours."]}}